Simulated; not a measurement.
{"formula": "ZnIn2O4", "space_group": "Fd-3m", "property": "point defect", "of": {"defect": "F on O's site"}, "method": {"name": "HSE06 supercell at one k-point, with the atoms held where r²SCAN left them after a search in PBEsol, and corrected for its size", "program": "VASP 6.6.1, with our DFT code for the band gap and the permittivities, and pydefect 0.10.1 for the correction"}, "notes": ["Charges from +1 to −1 were calculated, in a supercell of 84 atoms whose images lie 10.9 Å apart. There, at one mean-value k-point, away from Γ, VASP relaxed ten defect structures with PBEsol, and then, with r²SCAN, the best at each charge that the defect held. A relaxation stops, often at its first step in the second functional, once it is predicted to gain under 4 meV more in the first or 8 meV in the second, and that gain is counted. One that runs out of steps may have up to 50 meV left. The size correction (after Kumagai and Oba) uses a static permittivity of 10.5.", "Only the nearest neighbours are listed, so longer bonds may be left out.", "The remaining notes are on the crystal's structure and ground state.", "The gap of an oxide of Zn, Cd, In or tetravalent Sn in r²SCAN is often half the real one."], "caution": "Some of these results are doubtful; see the notes after them.", "values": {"host_band_gap_eV": 2.95, "stable_charges": [1, 0], "transition_levels": [{"charges": "+1/0", "above_valence_band_eV": 2.92, "below_conduction_band_eV": 0.03, "kind": "shallow donor"}]}, "structure": {"origin_choice": 2, "cell": {"a": 8.925}, "sites": [["Zn", "8a", 0.125, 0.125, 0.125], ["In", "16d", 0.5, 0.5, 0.5], ["O", "32e", 0.256, 0.256, 0.256]], "relaxed_in": "r²SCAN", "starting_structure": "a calculated one from the Materials Project"}, "ground_state": {"method": "r²SCAN", "program": "our DFT code", "energy_above_hull_meV_per_atom": 33, "magnetic_order": "none"}, "notes_on_the_results": {"notes": ["VASP then ran HSE06 on two of the defect's structures and on the perfect cell, with the atoms held. Those are the states that were stable in r²SCAN or might become so, and the hybrid hasn't tested any other charge. The valence-band top is the perfect cell's highest level, moved by r²SCAN's step from its k-point to the true top, and the gap of 3.0 eV is HSE06's by our DFT code.", "As the Fermi level rises through the gap, the defect's charge goes from +1 to 0. (+1/0) is shallow: no deeper state of its electron was found, and a hydrogen-like model with a calculated band mass of 0.22 free-electron masses binds it by roughly 0.027 eV. No negative state was found to be stable in the gap.", "Counting from the valence-band top, the study from r²SCAN's energies, in the same gap, has (+1/0) shallow, about 0.027 eV from the conduction-band bottom by a hydrogen-like model.", "At a charge of +1, it has 3 In at 2.31 Å and 1 Zn at 2.33 Å, where O had 1 Zn at 2.02 Å and 3 In at 2.18 Å.", "In HSE06 some of the charge is in a band at a charge of 0, so that state is left out.", "At a charge of −1 the extra electrons spread widely from each of the search's usual starting structures that settled in PBEsol, whose conduction band lies too low. So four distorted starting structures were relaxed again at a k-point where that band lies 1.06 eV higher. None gave a settled structure with those electrons localised in the gap. A DX centre isn't ruled out.", "These further numbers aren't settled. A state at a charge of 0 isn't counted, since some of the charge is in a band. If it is counted, then by HSE06's own states, at +1 and 0, (+1/0) lies 0.62 eV inside the conduction band. The energy of so spread an electron depends on the cell. At its one k-point, the perfect crystal's lowest empty level lies 0.95 eV above the conduction-band bottom, and the electron gains up to 0.12 eV by exchange with itself.", "A shallow level's depth isn't the hybrid's own, since the model takes its mass and permittivity from the study in r²SCAN. HSE06 often makes so wide a gap too narrow, by a few tenths of an eV or, in the widest, by over 2 eV, so levels may lie further from one edge or both than is given, and one just inside the true gap may be missed.", "The remaining notes are on the crystal's structure and ground state.", "Learned potentials relaxed some other structures of this formula and put them higher, and DFT didn't calculate them, so one may still be lower."], "on_the_method": {"known_error": "Twenty donors' levels were 0.13 eV from measured ones on average, but the eight deeper than 0.1 eV were 0.3 off and the worst 1.2."}}, "run_times": {"this_property": ["Our DFT code, r²SCAN single point (14 atoms, 4×4×4 k-mesh): 4 s on 4 vCPUs (Intel Xeon 6975P-C).", "Our DFT code, HSE06 single point (14 atoms, 4×4×4 k-mesh): 18 s on 16 vCPUs (Intel Xeon).", "Our DFT code, r²SCAN single point with band energies (14 atoms, 5×5×5 k-mesh, bands at 4 k-points): 6 s on 4 vCPUs (Intel Xeon 6975P-C).", "Our DFT code, r²SCAN DFPT Γ-point phonons, permittivity and Born charges with their ground state (14 atoms, 5×5×5 k-mesh, further k-points of its own for the field's response): 2.7 min on 4 vCPUs (AMD EPYC).", "pydefect, finite-size charge corrections, 10 runs: 2 s each on 4 vCPUs (AMD EPYC), summing to 20 s.", "Its runs, timed or not, include those on the perfect crystal, and the semilocal search for the defect's structures."]}}